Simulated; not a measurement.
{"formula": "BaCoF4", "space_group": "Cc", "property": "surface energy and band edges", "of": {"face": "(1 1 0)", "terminations": ["F, with Ba at 0.29 Å and F at 0.91 Å beneath it as cut", "F, with Ba at 0.26 Å and F at 0.87 Å beneath it as cut"]}, "method": {"name": "r²SCAN+U (U = 2.3 eV on Co) on a slab, with HSE06 for the band edges that are marked so", "program": "dft", "known_error": "Magnets with a gap are untested, and on ten faces of other crystals ionisation energies were on average 0.8 eV too low in r²SCAN and 0.4 eV off in HSE06, and up to 1.7 and 1.1 too low. No slab in those tests had a U."}, "notes": ["The slab was started in the crystal's magnetic order, and no other was tried at the face.", "The band edges are the crystal's own, and leave out the face's states in the gap, which either side may hold.", "The moments are sizes, for each element's outermost atoms, however deep those lie. Each is within a sphere whose radius is about 0.4 of its atom's shortest bond, so a change in that bond at the face changes the value by that alone.", "The slab's two sides differ, so its energy and stress are their means, and any pair of numbers is in the order of the terminations.", "The slab is bare and stoichiometric. A learned potential (PET-OMat) chose its cut and starting positions, from which r²SCAN+U relaxed it, with its middle held. A reconstruction may have been missed.", "The remaining notes are on the crystal's structure and ground state.", "In our tests on five chlorides and bromides, the gap in r²SCAN with a U was up to 1.5 eV too narrow. We have tested no fluoride, whose gap may be several eV too narrow.", "r²SCAN+U can choose the wrong magnetic order, or give one to a crystal that really has none.", "With a U, an order of the d orbitals can distort a crystal far more than it really does."], "caution": "Some of these results are doubtful; see the notes after them.", "structure": {"cell": {"a": 4.2, "b": 14.545, "c": 5.871, "beta": 90.08}, "sites": [["Ba", "4a", 0, 0.1463, 0], ["Co", "4a", 0.0032, 0.412, 0.9578], ["F", "4a", 0.0001, 0.3335, 0.2349], ["F", "4a", 0.0028, 0.0781, 0.4493], ["F", "4a", 0.0071, 0.4714, 0.6397], ["F", "4a", 0.4976, 0.2004, 0.2588]], "relaxed_in": "r²SCAN+U (U = 2.3 eV on Co)", "starting_structure": "a measured one from the Crystallography Open Database", "slab": {"atoms": 72, "thickness_A": 24.2, "surface_cell": {"a": 5.87, "b": 7.57, "gamma": 90.0}}}, "values": {"mean_surface_energy_J_per_m2": 0.62, "ionisation_energy_eV": [5.04, 4.93], "electron_affinity_eV": [1.08, 0.97], "ionisation_energy_hse06_eV": [5.53, 5.42], "electron_affinity_hse06_eV": [0.39, 0.28], "empty_surface_states_below_conduction_bottom_eV": 0.35, "mean_tensile_surface_stress_averaged_over_directions_N_per_m": 0.4, "outer_atoms_move_out_from_slab_middle_A": [{"F": -0.21}, {"F": -0.2}], "moment_within_spheres_of_topmost_atoms_μB": [{"Co": 2.56}, {"Co": 2.56}], "their_moment_within_spheres_in_the_crystal_μB": [{"Co": 2.61}, {"Co": 2.61}]}, "ground_state": {"method": "r²SCAN+U", "program": "dft", "energy_above_hull_meV_per_atom": 2, "magnetic_order": "antiferromagnetic"}, "notes_on_the_results": {"notes": ["The lowest of the face's empty states lies only 1.32 eV under the lower of the two vacuum levels. If it's on that side, it may reach well outside the face.", "In HSE06 the crystal and the slab may have their open shells in different states, so its band edges are less sure.", "The cut breaks 13.5 Ba–F (2.63 to 2.85 Å) and 4.5 Co–F (2.10 to 2.11 Å) bonds per nm², besides 4.5 Ba–F (3.28 Å) contacts, for the two new faces together.", "In the slab's middle, the orbitals that have a U started from the crystal's own filling. Near its faces they went on from a thinner slab's, which had started from that too. The free atoms were slightly shaken. Some or all of the outer Co ions ended in another filling than the crystal's. The outer ions' other fillings weren't searched, and one may lie lower.", "The remaining notes are on the crystal's structure and ground state.", "The crystal's structure is within 0.1 Å of space group Cmc2_1.", "The crystal's relaxation began in space group Cmc2_1 with 12 atoms in the primitive cell, and didn't keep that symmetry."]}, "run_times": {"this_property": ["The learned potential PET-OMat, first guess at the structure, which DFT may not use (24 atoms): 12 s on 4 vCPUs (AMD EPYC).", "The learned potential PET-OMat, screening and relaxations of candidate slabs, 5 runs: from 8 s (at most 96 atoms) to 9.8 min (at most 96 atoms, 12 faces) on 16 vCPUs (AMD EPYC), summing to 15 min.", "r²SCAN+U single point, 19 runs (spin-polarised): from 21 s (24 atoms, 48 k-points) to 40 min (192 atoms, 4 k-points, cell with vacuum) on 16 vCPUs, summing to 90 min.", "r²SCAN+U single point, 2 runs (spin-polarised, cell with vacuum): 24 min (192 atoms, 4 k-points) and 25 min (120 atoms, 42 k-points) on 32 vCPUs (AMD EPYC).", "r²SCAN+U relaxation in a fixed cell, 9 runs (spin-polarised): from 51 s (24 atoms, 36 k-points, 5 steps) to 30 min (120 atoms, 3 k-points, cell with vacuum, 9 steps) on 16 vCPUs (AMD EPYC), summing to 69 min.", "r²SCAN+U relaxation in a fixed cell (192 atoms, 3 k-points, spin-polarised, cell with vacuum, 6 steps): 9.2 min on 32 vCPUs (AMD EPYC).", "r²SCAN+U single point with band energies, 5 runs (spin-polarised): from 12 s (24 atoms, 24 k-points, bands at 1 k-point) to 22 min (192 atoms, 4 k-points, bands at 14 k-points, cell with vacuum) on 16 vCPUs (AMD EPYC), summing to 33 min.", "HSE06 single point with band energies (24 atoms, 18 k-points, bands at 3 k-points, spin-polarised): 98 s on 16 vCPUs (AMD EPYC).", "HSE06 single point, 2 runs (48 atoms, 6 k-points, spin-polarised, cell with vacuum): 2.4 to 2.5 h each on 16 vCPUs (AMD EPYC).", "HSE06 single point, out of memory (120 atoms, 3 k-points, spin-polarised, cell with vacuum): 28 s on 16 vCPUs (AMD EPYC).", "Together these used 165 vCPU-hours.", "These runs were for 5 cuts of its faces together."]}}